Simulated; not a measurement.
{"formula": "Y3RuGe3", "space_group": "C2/m", "property": "Mössbauer parameters", "of": {"nucleus": "99Ru"}, "method": {"name": "r²SCAN", "program": "dft", "known_error": "In our tests its isomer shifts missed 11 measured ones by 0.06 mm/s on average, of a range of 1.9."}, "notes": ["The parameters are for atoms at rest. Velocities are for the γ ray of 89.4 keV. The coupling is eQVzz, for the excited level's tabulated quadrupole moment Q of +231 mb (Stone, IAEA, INDC(NDS)-0833, 2021).", "The isomer shift is against Ru metal, from the density at the nucleus by a straight line that is fitted to the measured shifts of 11 sites. Four of those are complex ions, which we calculated in salts of our own choice. We haven't compared this nucleus's calculated couplings with measured ones."], "values": {"sites": {"Ru": {"isomer_shift_mm_per_s": -0.42, "quadrupole_coupling_mm_per_s": -0.32, "Vzz_1e21_V_per_m2": -4.2, "asymmetry": 0.7, "Vzz_axis": "at 62° to its shortest bond (to Ge)"}}}, "structure": {"cell": {"a": 10.764, "b": 4.265, "c": 13.853, "beta": 110.67}, "sites": [["Y", "4i", 0.0234, 0, 0.3779], ["Y", "4i", 0.0992, 0, 0.9202], ["Y", "4i", 0.2427, 0, 0.2297], ["Ru", "4i", 0.2538, 0, 0.5865], ["Ge", "4i", 0.3621, 0, 0.455], ["Ge", "4i", 0.3765, 0, 0.9253], ["Ge", "4i", 0.4547, 0, 0.7604]], "relaxed_in": "r²SCAN", "starting_structure": "a calculated one from the Alexandria database"}, "ground_state": {"method": "r²SCAN", "program": "dft", "energy_above_hull_meV_per_atom": 0, "magnetic_order": "none"}, "notes_on_the_results": {"notes": ["By Löwdin's projections, Ru's d orbitals hold 7.49 electrons, and dxy + dx²−y² − (dxz + dyz)/2 − dz² is −0.11, with z along the axis of Vzz. These counts move charge from anions to cations, so they compare only between sites with like neighbours, and to about 0.03 electron. A positive imbalance makes Vzz more positive, but uneven p orbitals, which aren't counted, often outweigh it."]}, "run_times": {"this_property": ["r²SCAN single point with electric field gradients, 2 runs (14 atoms): 15 s (288 k-points) and 34 s (735 k-points) on 16 vCPUs (AMD EPYC).", "r²SCAN single point (14 atoms, 288 k-points): 20 s on 16 vCPUs (AMD EPYC).", "Together these used 18 vCPU-minutes."]}}